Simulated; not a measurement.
{"formula": "BaSnO2", "space_group": "P2_1/c", "property": "Seebeck coefficient against doping and temperature", "of": {"carriers": "holes"}, "method": {"name": "Boltzmann equation at a constant relaxation time, on r²SCAN's bands with spin–orbit coupling", "program": "The DFT code and BoltzTraP2 26.3.1", "known_error": "In our only tests with gaps over 1 eV in r²SCAN, on three oxides and TiCoSb, whose gaps reach 2.2 eV, it fell short of all 14 measured coefficients, typically by a third. Our checks add no k-points between the lines that a note describes, so a value can occasionally be off by several times what they show, above all where many bands cross near an edge, as in a supercell."}, "notes": ["Each mass is that of one parabolic band with as many holes and the same conductivity or Seebeck coefficient.", "The values without an axis are for grains of all orientations side by side. In so low a symmetry the axes are the conductivity's principal ones, which are found anew at each doping and temperature.", "While one sign of carrier conducts, the coefficient depends on how the relaxation time changes with energy, and not on its length. The second set of values has scattering in proportion to the density of states, which in doped crystals missed measurements by more, nearly always falling short, and sometimes had the wrong sign.", "The highest power factor is sought among the dopings of 10¹⁷ to 10²¹ per cm³ that give the coefficient the carriers' own sign, and leave the Fermi level within 0.5 eV of the gap.", "Doping only moves the Fermi level in the static crystal's bands, which is crude at 10²¹ per cm³. Phonon drag and polarons are left out, and whether the crystal can be so doped or so heated isn't calculated.", "The remaining notes are on the crystal's structure and ground state.", "The gap in r²SCAN is typically 20 to 30% too narrow, by our tests."], "values": {"net_doping_per_cm3": [1e+18, 1e+19, 1e+20, 1e+21], "seebeck_coefficient_microvolt_per_K": {"300 K": [556, 359, 169, 43], "600 K": [637, 439, 244, 79], "900 K": [683, 485, 289, 109]}, "seebeck_coefficient_with_scattering_by_density_of_states_microvolt_per_K": {"300 K": [521, 324, 138, 30], "600 K": [597, 399, 205, 53], "900 K": [642, 444, 248, 74]}, "seebeck_coefficient_by_axis_microvolt_per_K": {"best conducting": {"300 K": [557, 360, 170, 44], "600 K": [640, 442, 247, 79], "900 K": [685, 487, 290, 108]}, "second": {"300 K": [554, 356, 164, 43], "600 K": [632, 434, 239, 77], "900 K": [678, 480, 284, 105]}, "third": {"300 K": [562, 365, 176, 31], "600 K": [635, 437, 241, 84], "900 K": [687, 489, 293, 132]}}, "conductivity_over_relaxation_time_1e18_per_ohm_m_s": {"300 K": [0.031, 0.31, 3.0, 24], "600 K": [0.028, 0.28, 2.7, 23], "900 K": [0.025, 0.25, 2.5, 21]}, "conductivity_over_relaxation_time_by_axis_1e18_per_ohm_m_s": {"best conducting": {"300 K": [0.053, 0.53, 5.2, 44], "600 K": [0.049, 0.49, 4.9, 42], "900 K": [0.045, 0.45, 4.5, 39]}, "second": {"300 K": [0.031, 0.31, 3.0, 22], "600 K": [0.027, 0.27, 2.6, 21], "900 K": [0.024, 0.24, 2.3, 19]}, "third": {"300 K": [0.0074, 0.074, 0.74, 5.0], "600 K": [0.0069, 0.069, 0.68, 5.1], "900 K": [0.0062, 0.062, 0.61, 5.2]}}, "undoped_seebeck_coefficient_microvolt_per_K": {"900 K": -184}, "undoped_seebeck_coefficient_with_scattering_by_density_of_states_microvolt_per_K": {"900 K": -566}, "undoped_seebeck_coefficient_by_axis_microvolt_per_K": {"best conducting": {"900 K": -313}, "second": {"900 K": -923}, "third": {"900 K": 794}}, "undoped_conductivity_over_relaxation_time_1e18_per_ohm_m_s": {"900 K": 0.0001}, "undoped_conductivity_over_relaxation_time_by_axis_1e18_per_ohm_m_s": {"best conducting": {"900 K": 0.00012}, "second": {"900 K": 9.9e-05}, "third": {"900 K": 9.1e-05}}, "undoped_carriers_of_each_sign_per_cm3": {"900 K": 1700000000000000.0}, "fermi_level_below_the_valence_band_top_eV": {"300 K": [-0.11, -0.04, 0.03, 0.21], "600 K": [-0.26, -0.14, -0.01, 0.2], "900 K": [-0.44, -0.26, -0.08, 0.18]}, "conductivity_mass_in_electron_masses": {"300 K": [0.92, 0.92, 0.94, 1.2], "600 K": [1.0, 1.0, 1.0, 1.2], "900 K": [1.1, 1.1, 1.1, 1.3]}, "seebeck_mass_in_electron_masses": {"300 K": [1.6, 1.6, 1.6, 1.4], "600 K": [1.5, 1.5, 1.5, 1.4], "900 K": [1.4, 1.4, 1.4, 1.3]}, "highest_power_factor_over_relaxation_time_1e10_W_per_m_K2_s": {"300 K": 8.6, "600 K": 19, "900 K": 29}, "doping_at_that_power_factor_per_cm3": {"300 K": 1e+20, "600 K": 3e+20, "900 K": 4e+20}, "seebeck_coefficient_at_that_power_factor_microvolt_per_K": {"300 K": 154, "600 K": 157, "900 K": 167}, "gap_of_these_bands_eV": 1.8}, "structure": {"cell": {"a": 5.268, "b": 11.015, "c": 5.464, "beta": 92.37}, "sites": [["Ba", "4e", 0.0149, 0.1263, 0.2418], ["Sn", "4e", 0.4893, 0.6285, 0.7556], ["O", "4e", 0.1221, 0.1288, 0.7329], ["O", "4e", 0.448, 0.6979, 0.1063]], "relaxed_in": "r²SCAN", "starting_structure": "a calculated one from the Open Quantum Materials Database"}, "ground_state": {"method": "r²SCAN", "program": "dft", "energy_above_hull_meV_per_atom": 89, "magnetic_order": "none"}, "notes_on_the_results": {"notes": ["The bands have a gap of 1.80 eV, against a gap of 1.80 eV without spin–orbit coupling.", "Within 0.3 eV of their top, the valence bands have maxima at the zone-boundary point k = (0.5, 0.5, 0) (one valley, shared by 2 bands). Here k is in the reciprocal axes of the conventional cell. Valleys with a barrier of under 15 meV between them count as one. Where two bands cross, the interpolation can make the crossing look like a valley.", "The sums count the calculated bands' states within 1.2 eV of the band edges, with BoltzTraP2's limit on the Fermi function's argument (fd._FD_XMAX) set to 60. For the second set, our script finds the mean squared velocity at each energy in bins of 0.005 meV, on up to eight randomly shifted k-meshes.", "BoltzTraP2 interpolated the bands from 1,144 k-points that symmetry leaves distinct, and misses further points near the edges by about 1 meV. The crystal's lattice planes lie up to 11.0 Å apart, so each k-point near a band edge was put on a line of 16 across the zone, at right angles to those planes. As a check, the sums were repeated with lines of half as many, and with a Fourier series that is smoother from one line to the next, each time with other random shifts. That changes the given tables of Seebeck coefficients and conductivities by 3% or less, with a coefficient's size taken as at least 86 μV/K and at most 500.", "The undoped values hang on the gap, and the coefficient above all on the assumption that electrons and holes have the same relaxation time. At 900 K they hold only for a perfect crystal, since a real one's defects can outnumber so few carriers. At 300 and 600 K so few carriers cross the gap that they aren't given."]}, "run_times": {"this_property": ["r²SCAN+SOC single point with band energies, 3 runs (16 atoms, 36 k-points): from 36 s (bands at 52 k-points) to 1.8 min (bands at 151 k-points) on 16 vCPUs (Intel Xeon), summing to 3.7 min.", "r²SCAN+SOC single point with band energies, 4 runs (16 atoms, 36 k-points, bands at 216 k-points): 81 s to 3.6 min each on 16 vCPUs (Intel Xeon), summing to 11 min.", "BoltzTraP2, band interpolation and Boltzmann transport, 3 runs (16 atoms, 7 bands): from 10 s (612 irreducible k-points) to 23 s (1,144 irreducible k-points) on 4 vCPUs, summing to 52 s.", "BoltzTraP2, band interpolation and search for valleys (16 atoms, 7 bands, 286 irreducible k-points): 2 s on 4 vCPUs (AMD EPYC).", "Together these used 3.9 vCPU-hours."]}}